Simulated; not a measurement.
{"formula": "PbWO4", "space_group": "I4_1/a", "property": "the electronic and static permittivities, Born charges and optical vibrations at Γ", "method": {"name": "the dielectric response, starting from the crystal as relaxed in r²SCAN+D3", "program": "our DFT code", "run_in": "r²SCAN+D3", "as_run": ["Our DFT code calculated the response to a field and the vibrations at Γ by perturbation theory in r²SCAN+D3, for the relaxed crystal."], "by_quantity": ["birefringence: r²SCAN+D3, of the electrons alone, at long wavelengths; in size", "refractive index: r²SCAN+D3, of the electrons alone, at long wavelengths"], "in_general": "Perturbation theory gives the electronic permittivity and, except in most magnets, the Born charges. Where it can't take the ground state's functional, another stands in. Harmonic vibrations give the ions' part. Against measurements, r²SCAN's electronic permittivity was typically 5% off (HSE06's 2%), at worst 31% high or 66% low, and the top frequency 3%. Across 120 crystals, r²SCAN's static permittivity was typically 4% off below 20, and 21% above. Our DFT code gives the electrons' response and force constants. A repeat uses VASP. Our own scripts take slopes where runs give only forces or Berry phases, impose symmetry and sum rules, find the modes, and apply Gonze and Lee's formulas."}, "notes": ["Our DFT code calculated the response to a field and the vibrations at Γ by perturbation theory in r²SCAN+D3, for the relaxed crystal."], "caution": "Some of these results are doubtful; see the notes after them.", "structure": {"origin_choice": 2, "cell": {"a": 5.462, "c": 11.954}, "sites": [["Pb", "4a", 0, 0.25, 0.125], ["W", "4b", 0, 0.25, 0.625], ["O", "16f", 0.1431, 0.0184, 0.7078]], "relaxed_in": "r²SCAN+D3", "starting_structure": "a measured one from the Crystallography Open Database"}, "values": {"electronic_permittivity": 4.63, "static_permittivity": 21.6, "refractive_index": 2.151, "birefringence": 0.064, "lowest_optical_vibration_at_Γ_in_cm⁻¹": 59, "highest_vibration_at_Γ_without_the_longitudinal_shift_in_cm⁻¹": 921, "highest_vibration_at_Γ_with_the_longitudinal_shift_in_cm⁻¹": 921}, "notes_on_the_results": {"notes": ["Electronic permittivity ε∞, with the ions held: 4.72 in the plane of a and b and 4.44 along c, with a mean of 4.63. Well below the gap and above the vibrations, the mean gives a refractive index of 2.151, and the birefringence is 0.064, with the lower index for a field along c.", "Born charges in e, as means over directions: Pb +3.86, W +4.88, O −2.19 (principal values −4.02, −1.61 and −0.93).", "Static permittivity, with the ions free and the cell held: 20.8 in the plane of a and b and 23.3 along c, with a mean of 21.6. Of the 17.0 that the ions add to the mean, 8.21 comes from the vibration at 83 cm⁻¹ (kinetic energy 46% Pb, 32% W and 22% O) and 5.16 from that at 67 cm⁻¹ (54% Pb, 36% W and 10% O). The polar vibrations' mean frequency, weighted by what each adds and taken over inverse squares, is 84 cm⁻¹.", "Optical vibrations at Γ, without the longitudinal shift, run from 59 to 921 cm⁻¹, and number 33. The lowest one's kinetic energy is 79% W and 15% O, and the highest one's 100% O. With the field that a long polar wave brings, the polar vibrations reach 888 cm⁻¹ at most, so the highest frequency is still the 921 of one that isn't polar."], "on_the_method": {"caveats": ["D3's coefficients change steeply with this crystal's size, which may have given it a false cell, energy, modulus or magnetic order."]}}, "run_times": {"this_calculation": ["Our DFT code, r²SCAN+D3 DFPT Γ-point phonons, permittivity and Born charges with their ground state (12 atoms, 75 k-points, 144-point k-mesh for the field's response in a reduced basis): 2.7 min on 16 vCPUs (Intel Xeon)."]}}